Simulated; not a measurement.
{"formula": "NaSrNb2O6F", "space_group": "I-4m2", "property": "band gap", "method": {"name": "HSE06, without phonons or spin–orbit coupling, but for the values that name the coupling", "program": "dft", "known_error": "In our tests on 25 oxides of early transition metals to which it gave 2 to 4 eV, HSE06 missed the measured gap, mostly an edge of absorption, by 0.4 eV on average, and was usually too wide."}, "notes": ["Coordinates of k are in the reciprocal axes of the conventional cell."], "structure": {"cell": {"a": 3.845, "c": 21.86}, "sites": [["Na", "2a", 0, 0, 0], ["Sr", "2c", 0, 0.5, 0.25], ["Nb", "4f", 0, 0.5, 0.6401], ["O", "4e", 0, 0, 0.1627], ["O", "4e", 0, 0, 0.3363], ["O", "4f", 0, 0.5, 0.5593], ["F", "2d", 0, 0.5, 0.75]], "relaxed_in": "r²SCAN", "starting_structure": "a calculated one from the Alexandria database"}, "values": {"band_gap_eV": 3.37, "gap_type": "indirect", "valence_top_at": "zone-boundary point k = (0.5, 0.5, 0)", "conduction_bottom_at": "Γ", "least_direct_gap_eV": 4.19, "least_direct_gap_at": "Γ", "band_gap_with_spin_orbit_eV": 3.37}, "ground_state": {"method": "r²SCAN", "program": "dft", "energy_above_hull_meV_per_atom": 16, "band_gap_eV": 2.38, "magnetic_order": "none"}, "notes_on_the_results": {"notes": ["Spin–orbit coupling doesn't change the gap in r²SCAN on this structure, and so is taken not to change HSE06's."]}, "run_times": {"this_property": ["HSE06 single point with band energies (11 atoms, 72 k-points, bands at 1 k-point): 15 s on 16 vCPUs (AMD EPYC).", "r²SCAN+SOC single point with band energies (11 atoms, 72 k-points, with a search for the band edges over many further k-points): 33 s on 16 vCPUs (Intel Xeon).", "Together these used 13 vCPU-minutes.", "Of these, the runs added for a study of the band edges with spin–orbit coupling (methods run: r²SCAN+SOC) used 8.8 vCPU-minutes.", "A calculation may also rest on runs that weren't added for it."]}}